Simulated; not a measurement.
{"formula": "C13H13N3OS", "space_group": "P2_1", "property": "electric field gradients and quadrupole couplings", "method": {"name": "r²SCAN+rVV10", "program": "dft", "known_error": "In our tests on 74 crystals, 83 quadrupole couplings of various elements lay typically 10% from the measured ones, and within 25% four times in five, though small ones can be far off."}, "notes": ["The gradients are for atoms at rest. Vzz is the tensor's principal value of largest size. A coupling is the size of eQVzz/h, for the isotope's tabulated quadrupole moment Q (Stone, IAEA, INDC(NDS)-0833, 2021). A site's number counts its element's sites in the structure's order.", "Our tests had no ²H, and no ¹⁴N in a molecule. Where water or a CH₃, NH₃ or NH₄ group turns, a measured coupling is an average, and can be far smaller.", "The remaining notes are on the crystal's structure and ground state.", "In a crystal of molecules, the gap in r²SCAN+rVV10 was typically 35 to 45% narrower than by G₀W₀ in our tests."], "caution": "Some of these results are doubtful; see the notes after them.", "structure": {"cell": {"a": 7.862, "b": 6.473, "c": 11.739, "beta": 102.89}, "sites": [["C", "2a", 0.0656, 0.0251, 0.1016], ["C", "2a", 0.1486, 0.676, 0.6179], ["C", "2a", 0.1588, 0.6866, 0.5023], ["C", "2a", 0.2043, 0.7102, 0.2581], ["C", "2a", 0.2073, 0.5, 0.6856], ["C", "2a", 0.2301, 0.5224, 0.4486], ["C", "2a", 0.2575, 0.5323, 0.3316], ["C", "2a", 0.271, 0.3342, 0.6349], ["C", "2a", 0.2775, 0.8942, 0.9906], ["C", "2a", 0.284, 0.3416, 0.5171], ["C", "2a", 0.3366, 0.3631, 0.2889], ["C", "2a", 0.3559, 0.1732, 0.4672], ["C", "2a", 0.3813, 0.1831, 0.356], ["H", "2a", 0.097, 1.0942, 0.1884], ["H", "2a", 0.0562, 0.4378, 0.9103], ["H", "2a", 0.054, 0.1459, 0.0364], ["H", "2a", 0.0976, 0.8064, 0.6578], ["H", "2a", 0.1141, 0.8262, 0.4541], ["H", "2a", 0.1147, 0.8206, 0.2828], ["H", "2a", 0.2046, 0.4964, 0.7774], ["H", "2a", 0.315, 0.1959, 0.6853], ["H", "2a", 0.3349, 0.5026, 0.1477], ["H", "2a", 0.3939, 0.0361, 0.52], ["H", "2a", 0.4409, 0.0573, 0.3181], ["H", "2a", 0.4837, 0.7036, 0.0643], ["H", "2a", 0.4675, 0.7764, 0.921], ["O", "2a", 0.3694, 0.3622, 0.1814], ["N", "2a", 0.2054, 0.8881, 0.0867], ["N", "2a", 0.2612, 0.7314, 0.1632], ["N", "2a", 0.4099, 0.7637, 0.9897], ["S", "2a", 0.2022, 0.0511, 0.876]], "relaxed_in": "r²SCAN+rVV10", "starting_structure": "a measured one from the Crystallography Open Database"}, "values": {"sites": {"C1": {"Vzz_1e21_V_per_m2": 3.74, "asymmetry": 0.22}, "C2": {"Vzz_1e21_V_per_m2": 3.27, "asymmetry": 0.08}, "C3": {"Vzz_1e21_V_per_m2": 2.61, "asymmetry": 0.27}, "C4": {"Vzz_1e21_V_per_m2": 2.65, "asymmetry": 0.63}, "C5": {"Vzz_1e21_V_per_m2": 2.77, "asymmetry": 0.2}, "C6": {"Vzz_1e21_V_per_m2": 2.68, "asymmetry": 0.28}, "C7": {"Vzz_1e21_V_per_m2": 0.88, "asymmetry": 0.69}, "C8": {"Vzz_1e21_V_per_m2": 3.07, "asymmetry": 0.25}, "C9": {"Vzz_1e21_V_per_m2": 2.36, "asymmetry": 0.89}, "C10": {"Vzz_1e21_V_per_m2": 2.49, "asymmetry": 0.17}, "C11": {"Vzz_1e21_V_per_m2": -3.49, "asymmetry": 0.15}, "C12": {"Vzz_1e21_V_per_m2": 3.39, "asymmetry": 0.19}, "C13": {"Vzz_1e21_V_per_m2": 2.35, "asymmetry": 0.43}, "H1": {"Vzz_1e21_V_per_m2": 2.73, "asymmetry": 0.07, "isotope": "2H", "quadrupole_coupling_size_MHz": 0.189, "highest_NQR_line_MHz": 0.145}, "H2": {"Vzz_1e21_V_per_m2": 2.65, "asymmetry": 0.07, "isotope": "2H", "quadrupole_coupling_size_MHz": 0.183, "highest_NQR_line_MHz": 0.141}, "H3": {"Vzz_1e21_V_per_m2": 2.79, "asymmetry": 0.07, "isotope": "2H", "quadrupole_coupling_size_MHz": 0.193, "highest_NQR_line_MHz": 0.148}, "H4": {"Vzz_1e21_V_per_m2": 2.83, "asymmetry": 0.06, "isotope": "2H", "quadrupole_coupling_size_MHz": 0.196, "highest_NQR_line_MHz": 0.15}, "H5": {"Vzz_1e21_V_per_m2": 2.88, "asymmetry": 0.08, "isotope": "2H", "quadrupole_coupling_size_MHz": 0.199, "highest_NQR_line_MHz": 0.154}, "H6": {"Vzz_1e21_V_per_m2": 2.74, "asymmetry": 0.09, "isotope": "2H", "quadrupole_coupling_size_MHz": 0.189, "highest_NQR_line_MHz": 0.146}, "H7": {"Vzz_1e21_V_per_m2": 2.91, "asymmetry": 0.05, "isotope": "2H", "quadrupole_coupling_size_MHz": 0.201, "highest_NQR_line_MHz": 0.154}, "H8": {"Vzz_1e21_V_per_m2": 2.79, "asymmetry": 0.07, "isotope": "2H", "quadrupole_coupling_size_MHz": 0.193, "highest_NQR_line_MHz": 0.148}, "H9": {"Vzz_1e21_V_per_m2": 2.5, "asymmetry": 0.24, "isotope": "2H", "quadrupole_coupling_size_MHz": 0.173, "highest_NQR_line_MHz": 0.14}, "H10": {"Vzz_1e21_V_per_m2": 2.83, "asymmetry": 0.06, "isotope": "2H", "quadrupole_coupling_size_MHz": 0.195, "highest_NQR_line_MHz": 0.149}, "H11": {"Vzz_1e21_V_per_m2": 2.86, "asymmetry": 0.07, "isotope": "2H", "quadrupole_coupling_size_MHz": 0.197, "highest_NQR_line_MHz": 0.151}, "H12": {"Vzz_1e21_V_per_m2": 3.48, "asymmetry": 0.14, "isotope": "2H", "quadrupole_coupling_size_MHz": 0.24, "highest_NQR_line_MHz": 0.189}, "H13": {"Vzz_1e21_V_per_m2": 3.4, "asymmetry": 0.15, "isotope": "2H", "quadrupole_coupling_size_MHz": 0.235, "highest_NQR_line_MHz": 0.185}, "O": {"Vzz_1e21_V_per_m2": 13.4, "asymmetry": 0.55, "isotope": "17O", "quadrupole_coupling_size_MHz": 8.27, "highest_NQR_line_MHz": 2.36}, "N1": {"Vzz_1e21_V_per_m2": -10.1, "asymmetry": 0.45, "Vzz_axis": "at 88° to its shortest bond (to N)", "isotope": "14N", "quadrupole_coupling_size_MHz": 4.98, "highest_NQR_line_MHz": 4.3}, "N2": {"Vzz_1e21_V_per_m2": -9.0, "asymmetry": 0.75, "Vzz_axis": "at 45° to its shortest bond (to C)", "isotope": "14N", "quadrupole_coupling_size_MHz": 4.45, "highest_NQR_line_MHz": 4.17}, "N3": {"Vzz_1e21_V_per_m2": -7.28, "asymmetry": 0.38, "Vzz_axis": "at 80° to the line to its nearest atom, an H", "isotope": "14N", "quadrupole_coupling_size_MHz": 3.6, "highest_NQR_line_MHz": 3.04}, "S": {"Vzz_1e21_V_per_m2": 21.3, "asymmetry": 0.75, "isotope": "33S", "quadrupole_coupling_size_MHz": 35.7, "highest_NQR_line_MHz": 19.5}}}, "ground_state": {"method": "r²SCAN+rVV10", "program": "dft", "energy_above_hull_meV_per_atom": 211, "magnetic_order": "none"}, "notes_on_the_results": {"notes": ["By Löwdin's projections, N1's p orbital along the axis of Vzz holds 1.55 electrons, and the two across it 1.12 each on average; N2's p orbital along the axis of Vzz holds 1.53 electrons, and the two across it 1.15 each on average; N3's p orbital along the axis of Vzz holds 1.65 electrons, and the two across it 1.28 each on average. These counts move charge from anions to cations, so they compare only between sites with like neighbours, and to about 0.03 electron. In our tests such counts followed large changes of a gradient, but not always those of about 10%.", "Where the asymmetry is near 1, Vzz's sign and axis say little.", "The remaining notes are on the crystal's structure and ground state.", "Its volume ends 6% smaller than in the measured structure from which it began. The calculation leaves out thermal and zero-point expansion."]}, "run_times": {"this_property": ["r²SCAN+rVV10 single point with electric field gradients (62 atoms, 72 k-points): 14 s on 16 vCPUs (AMD EPYC).", "r²SCAN+rVV10 single point (62 atoms, 72 k-points): 22 s on 16 vCPUs (AMD EPYC).", "Together these used 9.6 vCPU-minutes."]}}